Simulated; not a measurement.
{"material": "amorphous SiO₂/largely crystalline HfO₂ with an oxide layer of 50% Al and 50% Ta, at 10.9×10¹⁴ cations/cm²", "family": "thinner and thicker dipole layers between amorphous silica and largely crystalline hafnia", "design": {"dopant": "Ta", "codopant": "Al", "share": 50, "cations": 12}, "added_cations_1e14_per_cm2": {"Al": 5.44, "Ta": 5.44}, "method": "Learned potentials made this structure. NEP89 quenched the two films, and PET-MAD relaxed them, and then, with every mass set to 25 u, melted the middle of the stack at 5000 K, held it at 3200 K for 4.5 ps, cooled it to 1400 K in 9 ps and then to 100 K, and relaxed it. r²SCAN at 500 eV (PAW, Γ point, dipole correction) then relaxed it for up to 12 steps, towards 0.12 eV/Å. Atoms tagged 0 stayed where the potentials put them, and those tagged 2 moved as one body. The undoped stacks' and crystalline oxides' values were calculated beforehand in the DFT code, with the same PAW files. A threshold shift is the vacuum step of a blank, which is the same stack with a layer of HfO₂, less this stack's. The blank's layer has as many cations as this one. What HSE06 adds to the blank is taken from a blank with eight. No cell was tested for whether bonds still join the silica to the hafnia.", "check_against_measurements": "At this dose the method failed its check. With La, Al and Y, mean shifts from the blank were 0.37 V off, where predicting no shift gives 0.29, though the three came out in the measured order. From the stack with no layer, which wasn't the check's zero, they were 0.20 V off. The measured values were interpolated or scaled from other doses, and the other elements and quantities are unchecked at this one. Measured with Al alone, in other stacks: +40 mV for each 10¹⁴/cm² (Suarez-Segovia et al., IEEE Electron Device Letters), and +0.12 V for 0.56 nm of its oxide (Zheng et al., IEEE Transactions on Electron Devices, 2022). Measured with Ta alone, in other stacks: about +0.1 V from a cap of unknown dose (Sato et al., VLSI Symposium 2008).", "limits": "There is no silicon channel, gate metal or fixed charge, and the layer was put at the interface by hand. The potentials have no explicit long-range electrostatics. PET-MAD's energies favour large dipoles more than r²SCAN's do, so it probably exaggerates differences between layers. The slab's free faces can set its gap. The melt's height is fixed by an assumed volume for each oxide, which the added thickness mostly repeats.", "note": "This is one small glass. Its step scatters from glass to glass by 0.6 to 1.2 V, depending on the layer, so only the mean of many is a prediction. A state's shares are as the DFT code divides it among the atoms, and another division would give other shares.", "zero_of_the_shifts": "The blank only adds HfO₂ to HfO₂, which should shift nothing, yet its vacuum step lies 0.41 ± 0.05 V from that of the stack with no layer, for an unknown cause. So the zero of these shifts is unsure by about that much, and those from the blank were mostly more negative than the measured ones.", "threshold_shift_of_all_cells_V": {"mean": 0.024, "standard_error": 0.073, "cells": 128, "mean_from_the_stack_with_no_layer": 0.434}, "r2SCAN": {"vacuum_step_hafnia_less_silica_eV": -2.751, "slab_gap_eV": 3.304, "highest_filled_state_shares": {"O": 0.96, "Si": 0.03, "Hf": 0.0, "Ta": 0.0, "Al": 0.01}, "lowest_empty_state_shares": {"O": 0.38, "Si": 0.0, "Hf": 0.41, "Ta": 0.21, "Al": 0.0}, "threshold_shift_V": 0.868, "largest_force_left_eV_per_angstrom": 0.086, "dopants": {"Al": {"effective_coordination_number": 4.03, "oxygen_bond_angstrom": 1.773, "share_of_its_oxygens_on_Si": 0.35, "share_of_its_oxygens_on_Hf": 0.45}, "Ta": {"effective_coordination_number": 5.48, "oxygen_bond_angstrom": 1.969, "share_of_its_oxygens_on_Si": 0.0, "share_of_its_oxygens_on_Hf": 0.8}}, "Si_O_Si_bridges": 43, "oxygens_on_one_Si": 10, "O_O_bonds": 0}, "structure_from_the_learned_potentials": {"cell_angstrom": [10.5, 10.5, 31.0], "elements": "O O O Si O O O Si Si Si O O O O Si O O O O O O O O O O Si Si O O O Si Si O Si O O Si O O O Si Si Si O Si O O Si O O O O O O O O Si O Si O O Si Si O Si O Si Si O Si O O O Hf O O Hf O O Hf O O O Hf O O Hf Hf Hf O O Hf Hf O O O Hf Hf O O O O O O O Hf O Hf Hf Hf O O O O O O O Hf O O Hf O O Hf O Hf O O O Hf Hf O Hf O O O O O O O O Hf Hf O O O O O O Ta Al Ta O Al O O O Al Ta O Ta O O O O Al O O O O O O Ta Al O O O Ta Al O", "tags": "100111011010110110000010100110101110001000001010011100100010110000110111221221111112122221112211212222122111121212221111221121111111212112222121111111111111111111111111111111111111", "positions_angstrom": [[9.207, 10.364, 11.959], [8.244, 7.063, 5.425], [1.873, 1.411, 7.244], [7.036, 4.659, 13.693], [5.535, 4.001, 10.456], [2.232, 6.179, 10.412], [1.326, 9.439, 7.513], [6.223, 5.462, 10.808], [9.719, 2.588, 9.919], [7.905, 9.722, 8.72], [6.787, 0.745, 12.344], [9.821, 8.393, 6.703], [7.483, 7.604, 15.769], [6.578, 1.293, 15.006], [4.308, 3.884, 6.633], [3.488, 5.767, 12.595], [4.66, 1.874, 13.318], [9.495, 9.501, 9.05], [7.973, 9.884, 5.51], [5.726, 4.216, 5.91], [7.394, 2.097, 5.777], [3.8, 10.243, 7.738], [9.82, 3.13, 13.569], [7.485, 3.846, 7.826], [7.311, 5.782, 9.637], [7.238, 3.66, 6.214], [0.405, 1.994, 6.993], [0.296, 2.432, 11.145], [6.861, 5.432, 12.305], [1.698, 5.361, 7.98], [4.284, 7.175, 12.299], [2.68, 9.256, 8.361], [3.038, 3.775, 10.684], [2.236, 9.446, 11.401], [8.399, 1.763, 10.39], [7.784, 0.582, 7.84], [1.443, 4.853, 6.45], [3.001, 4.612, 5.939], [8.478, 5.396, 14.252], [8.394, 4.509, 5.435], [8.338, 4.94, 8.684], [3.43, 1.327, 7.634], [1.965, 6.646, 8.919], [0.536, 7.417, 8.976], [7.911, 0.466, 11.237], [4.382, 4.26, 8.237], [9.326, 4.16, 9.714], [0.031, 8.687, 8.106], [7.431, 8.528, 7.682], [2.255, 9.684, 9.821], [2.581, 0.362, 11.983], [2.778, 8.055, 15.842], [0.649, 3.451, 6.357], [0.347, 5.81, 5.646], [7.218, 9.926, 10.156], [4.195, 2.248, 6.546], [9.213, 5.822, 5.961], [9.158, 5.789, 7.588], [6.236, 1.75, 13.482], [9.852, 1.128, 6.113], [1.169, 1.051, 16.121], [0.638, 3.029, 12.652], [8.248, 0.815, 6.286], [3.086, 7.684, 8.301], [8.273, 8.459, 6.266], [10.147, 2.132, 8.389], [2.485, 5.048, 11.533], [4.216, 3.424, 9.632], [3.798, 1.894, 9.106], [10.028, 9.212, 12.714], [1.782, 2.322, 13.629], [5.248, 6.756, 11.024], [9.241, 0.97, 23.299], [5.317, 9.807, 24.0], [3.653, 5.288, 17.014], [4.043, 2.664, 25.198], [5.516, 6.127, 23.687], [7.508, 0.738, 19.003], [9.566, 7.912, 22.825], [3.704, 4.055, 21.169], [2.351, 0.689, 19.536], [9.972, 5.806, 21.565], [5.008, 2.403, 21.434], [2.937, 7.69, 24.944], [0.073, 7.99, 20.021], [1.149, 4.34, 23.504], [5.41, 2.594, 23.657], [7.87, 0.927, 24.836], [0.479, 6.336, 23.487], [4.82, 9.487, 21.933], [7.647, 2.268, 21.158], [6.219, 2.312, 19.643], [2.696, 4.343, 24.807], [3.498, 9.644, 25.392], [9.042, 3.801, 23.046], [7.307, 6.954, 22.6], [0.078, 2.538, 23.764], [8.924, 0.783, 20.547], [6.116, 8.075, 24.489], [6.965, 5.915, 25.185], [3.903, 4.247, 23.162], [6.431, 4.313, 23.28], [3.334, 6.692, 19.584], [8.831, 9.448, 24.798], [1.242, 8.285, 24.034], [6.669, 0.516, 16.754], [9.036, 7.99, 13.054], [5.539, 6.116, 19.365], [1.255, 2.391, 19.732], [8.092, 7.549, 24.359], [6.532, 5.288, 17.703], [9.239, 2.597, 25.317], [3.002, 10.267, 14.587], [1.566, 2.673, 25.369], [1.667, 6.098, 25.248], [1.221, 0.681, 23.829], [10.391, 0.799, 19.135], [8.598, 7.398, 21.029], [8.457, 10.254, 16.36], [9.963, 7.735, 15.641], [10.328, 9.777, 23.236], [3.97, 7.717, 23.286], [2.032, 6.664, 21.836], [8.814, 4.038, 20.988], [6.254, 10.484, 25.575], [5.122, 4.037, 16.526], [4.809, 5.988, 21.513], [2.525, 2.289, 21.395], [0.027, 10.168, 21.32], [1.057, 6.104, 20.04], [1.253, 9.662, 15.646], [5.521, 8.054, 20.125], [8.003, 4.241, 24.683], [1.99, 4.327, 20.183], [6.534, 0.866, 23.271], [4.969, 4.116, 19.546], [0.15, 9.284, 17.576], [6.764, 2.68, 25.165], [9.395, 5.973, 24.695], [3.92, 0.868, 23.321], [4.122, 5.955, 25.206], [3.719, 0.584, 21.13], [2.796, 1.063, 24.968], [2.531, 9.21, 20.946], [4.935, 7.302, 17.696], [0.175, 9.815, 14.089], [5.905, 2.335, 17.517], [7.507, 5.843, 20.208], [5.971, 4.779, 14.908], [8.976, 8.551, 17.032], [3.096, 1.155, 13.385], [2.921, 7.012, 17.519], [3.668, 2.858, 15.795], [6.46, 9.59, 19.649], [7.854, 3.537, 19.131], [5.354, 9.486, 15.98], [8.932, 4.243, 16.527], [4.089, 8.909, 14.845], [8.449, 5.058, 18.088], [0.86, 4.286, 15.455], [1.828, 2.815, 16.06], [0.805, 8.796, 11.818], [2.419, 8.819, 18.356], [10.206, 2.544, 21.092], [6.97, 9.012, 17.981], [8.671, 7.178, 14.501], [1.653, 3.028, 17.885], [9.971, 4.761, 19.335], [1.276, 6.351, 18.015], [3.354, 8.349, 11.747], [7.11, 3.113, 13.309], [8.752, 7.01, 18.224], [3.819, 7.822, 21.301], [6.107, 8.083, 16.73], [1.188, 4.547, 12.335], [4.82, 7.788, 13.718], [7.936, 9.342, 20.709], [1.074, 9.615, 19.418], [9.709, 4.206, 14.916], [5.189, 0.416, 19.718]]}, "structure_after_r2SCAN": {"cell_angstrom": [10.5, 10.5, 31.0], "elements": "O O O Si O O O Si Si Si O O O O Si O O O O O O O O O O Si Si O O O Si Si O Si O O Si O O O Si Si Si O Si O O Si O O O O O O O O Si O Si O O Si Si O Si O Si Si O Si O O O Hf O O Hf O O Hf O O O Hf O O Hf Hf Hf O O Hf Hf O O O Hf Hf O O O O O O O Hf O Hf Hf Hf O O O O O O O Hf O O Hf O O Hf O Hf O O O Hf Hf O Hf O O O O O O O O Hf Hf O O O O O O Ta Al Ta O Al O O O Al Ta O Ta O O O O Al O O O O O O Ta Al O O O Ta Al O", "tags": "100111011010110110000010100110101110001000001010011100100010110000110111221221111112122221112211212222122111121212221111221121111111212112222121111111111111111111111111111111111111", "positions_angstrom": [[9.332, 10.285, 11.874], [8.244, 7.063, 5.425], [1.873, 1.411, 7.244], [7.094, 4.538, 13.567], [5.564, 3.96, 10.434], [2.24, 6.189, 10.418], [1.326, 9.439, 7.513], [6.224, 5.434, 10.759], [9.726, 2.578, 9.905], [7.905, 9.722, 8.72], [6.924, 0.561, 12.404], [9.821, 8.393, 6.703], [7.537, 7.45, 15.608], [6.592, 1.32, 14.958], [4.308, 3.884, 6.633], [3.472, 5.754, 12.606], [4.727, 1.735, 13.134], [9.495, 9.501, 9.05], [7.973, 9.884, 5.51], [5.726, 4.216, 5.91], [7.394, 2.097, 5.777], [3.8, 10.243, 7.738], [9.898, 2.967, 13.517], [7.485, 3.846, 7.826], [7.313, 5.798, 9.615], [7.238, 3.66, 6.214], [0.405, 1.994, 6.993], [0.363, 2.405, 11.076], [6.872, 5.41, 12.255], [1.698, 5.361, 7.98], [4.317, 7.124, 12.275], [2.68, 9.256, 8.361], [3.065, 3.783, 10.684], [2.222, 9.361, 11.392], [8.433, 1.734, 10.426], [7.784, 0.582, 7.84], [1.443, 4.853, 6.45], [3.001, 4.612, 5.939], [8.547, 5.234, 14.123], [8.394, 4.509, 5.435], [8.338, 4.94, 8.684], [3.43, 1.327, 7.634], [1.965, 6.646, 8.919], [0.536, 7.417, 8.976], [7.997, 0.392, 11.227], [4.382, 4.26, 8.237], [9.306, 4.147, 9.73], [0.031, 8.687, 8.106], [7.431, 8.528, 7.682], [2.304, 9.663, 9.834], [2.394, 0.289, 12.023], [2.881, 7.918, 15.684], [0.649, 3.451, 6.357], [0.347, 5.81, 5.646], [7.232, 9.9, 10.161], [4.195, 2.248, 6.546], [9.213, 5.822, 5.961], [9.158, 5.789, 7.588], [6.295, 1.658, 13.391], [9.852, 1.128, 6.113], [1.195, 0.96, 15.936], [0.705, 2.965, 12.581], [8.248, 0.815, 6.286], [3.086, 7.684, 8.301], [8.273, 8.459, 6.266], [10.147, 2.132, 8.389], [2.486, 5.045, 11.521], [4.229, 3.414, 9.62], [3.798, 1.894, 9.106], [10.069, 9.068, 12.613], [1.894, 2.321, 13.575], [5.217, 6.698, 10.97], [9.418, 0.746, 23.127], [5.494, 9.582, 23.828], [3.781, 5.09, 16.882], [4.22, 2.44, 25.026], [5.693, 5.903, 23.515], [7.665, 0.554, 18.856], [9.732, 7.699, 22.653], [3.851, 3.842, 21.007], [2.495, 0.465, 19.375], [10.126, 5.591, 21.412], [5.162, 2.192, 21.278], [3.114, 7.465, 24.772], [0.225, 7.768, 19.859], [1.326, 4.116, 23.332], [5.587, 2.37, 23.485], [8.047, 0.703, 24.664], [0.656, 6.112, 23.315], [4.969, 9.267, 21.771], [7.807, 2.063, 21.025], [6.368, 2.122, 19.508], [2.873, 4.119, 24.635], [3.674, 9.42, 25.22], [9.223, 3.575, 22.887], [7.481, 6.724, 22.432], [0.255, 2.314, 23.592], [9.073, 0.588, 20.392], [6.293, 7.851, 24.317], [7.142, 5.69, 25.013], [4.08, 4.023, 22.99], [6.608, 4.088, 23.108], [3.466, 6.498, 19.413], [9.008, 9.224, 24.626], [1.419, 8.06, 23.862], [6.788, 0.372, 16.621], [9.022, 7.888, 12.916], [5.659, 5.914, 19.189], [1.414, 2.176, 19.557], [8.268, 7.324, 24.187], [6.644, 5.089, 17.557], [9.416, 2.373, 25.145], [3.107, 10.193, 14.517], [1.742, 2.449, 25.198], [1.844, 5.874, 25.076], [1.398, 0.457, 23.657], [10.533, 0.595, 18.974], [8.768, 7.192, 20.846], [8.545, 10.08, 16.167], [10.003, 7.486, 15.483], [10.505, 9.553, 23.064], [4.147, 7.493, 23.114], [2.195, 6.434, 21.684], [8.978, 3.832, 20.834], [6.431, 10.26, 25.403], [5.226, 3.815, 16.393], [4.962, 5.771, 21.336], [2.688, 2.066, 21.23], [0.18, 9.948, 21.151], [1.21, 5.874, 19.861], [1.356, 9.566, 15.526], [5.659, 7.851, 19.953], [8.18, 4.016, 24.511], [2.138, 4.108, 20.03], [6.711, 0.641, 23.099], [5.101, 3.914, 19.39], [0.234, 9.102, 17.416], [6.941, 2.455, 24.994], [9.572, 5.749, 24.523], [4.097, 0.643, 23.15], [4.298, 5.731, 25.034], [3.869, 0.356, 20.959], [2.973, 0.839, 24.796], [2.685, 8.977, 20.756], [5.046, 7.134, 17.525], [0.246, 9.616, 14.003], [6.0, 2.152, 17.439], [7.646, 5.658, 20.03], [6.053, 4.61, 14.803], [9.058, 8.366, 16.846], [3.147, 1.081, 13.309], [3.041, 6.832, 17.332], [3.76, 2.66, 15.65], [6.604, 9.379, 19.488], [7.992, 3.356, 19.009], [5.45, 9.394, 15.867], [8.998, 4.042, 16.407], [4.181, 8.823, 14.732], [8.555, 4.894, 17.958], [0.931, 4.21, 15.372], [1.91, 2.707, 15.879], [0.831, 8.593, 11.73], [2.532, 8.633, 18.168], [10.362, 2.341, 20.911], [7.09, 8.829, 17.817], [8.7, 7.018, 14.332], [1.784, 2.836, 17.729], [10.11, 4.582, 19.174], [1.407, 6.161, 17.851], [3.409, 8.364, 11.826], [7.154, 3.012, 13.114], [8.863, 6.842, 18.083], [3.97, 7.604, 21.133], [6.185, 7.951, 16.562], [1.188, 4.515, 12.311], [4.96, 7.686, 13.668], [8.082, 9.134, 20.545], [1.196, 9.406, 19.242], [9.782, 4.08, 14.82], [5.347, 0.2, 19.572]]}, "run_times": ["melt and quench of 2 cells with the learned potential PET-MAD, 64 runs (180 atoms): 3,320 to 6,117 s each on 4 vCPUs (AMD EPYC, Intel Xeon).", "r²SCAN relaxation, 128 runs (180 atoms): 128 to 906 s each on 16 vCPUs (AMD EPYC, Intel Xeon).", "HSE06 single point, 4 runs (180 atoms): 454 to 671 s each on 16 vCPUs (AMD EPYC)."]}